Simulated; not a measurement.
{"formula": "Ca2TiPt4Si3", "space_group": "P-4m2", "property": "optical response and colour of a metal", "method": {"name": "r²SCAN", "program": "dft", "known_error": "In our tests on 21 metals, its reflectance near 633 nm missed the measured one by 4 percentage points in the median, but by 19 to 28 in copper, TiN and AuAl₂, and in an earlier test by 38 in VN."}, "notes": ["The spectrum is that of independent particles, without local fields or spin–orbit coupling. The free electrons' damping isn't calculated, but taken as 0.1 eV. The transitions between bands are smeared by 0.1 eV, and their lifetimes, which would smooth peaks and dips, are left out.", "A reflectance is a flat surface's at normal incidence, and the colour is that of its mirror reflection in daylight. They and ε are means over polarisations. The film is free-standing and has that mean ε, and the sunlight is AM1.5G. The sphere is far smaller than the wavelength, and a value for a range is a mean over photon energy.", "The lowest plasmon is taken as the first energy at which ε₁ rises through zero with an ε₂ under 2, or under 5 if that zero is sharp. The strongest peak of energy loss can lie far higher. Over 8 eV ε₁ often grazes zero, so the plasmon can be many eV wide, and another zero could have counted. Its energy hasn't been tested against measurement."], "structure": {"cell": {"a": 4.086, "c": 10.598}, "sites": [["Ca", "2g", 0, 0.5, 0.2575], ["Ti", "1a", 0, 0, 0], ["Pt", "1c", 0.5, 0.5, 0.5], ["Pt", "1d", 0, 0, 0.5], ["Pt", "2g", 0, 0.5, 0.8579], ["Si", "1b", 0.5, 0.5, 0], ["Si", "2g", 0, 0.5, 0.6327]], "relaxed_in": "r²SCAN", "starting_structure": "a calculated one from the Alexandria database"}, "values": {"unscreened_plasma_energy_of_free_electrons_eV": 3.0, "least_unscreened_plasma_energy_over_polarisations_eV": 2.41, "polarisation_of_plasmon_and_onset": "across c", "lowest_plasmon_eV": 16.67, "interband_onset_eV": null, "reflectance_percent": {"450 nm": 46, "550 nm": 47, "633 nm": 49, "650 nm": 48}, "permittivity_at_633_nm": {"ε1": 1.9, "ε2": 17}, "interband_ε2": {"0.5 eV": 64, "0.75 eV": 36, "1 eV": 21, "1.25 eV": 18, "1.5 eV": 20, "2 eV": 17, "3 eV": 11, "5 eV": 8.2}, "colour_CIELAB": {"L*": 74, "a*": 0, "b*": 1, "C*": 1}, "sunlight_absorbed_by_an_opaque_piece_percent": 47, "daylight_through_a_10_nm_film_percent": 29, "width_of_hyperbolic_range_eV": 0.0, "absorption_of_a_small_sphere_in_water_um2_per_um3": {"400 to 700 nm": 17, "700 to 1350 nm": 7.8}, "mean_interband_ε2_from_800_to_2500_nm": 28}, "ground_state": {"method": "r²SCAN", "program": "dft", "energy_above_hull_meV_per_atom": 48, "magnetic_order": "none"}, "notes_on_the_results": {"notes": ["The free electrons' plasma energy is 3.00 eV (3.3 across c and 2.4 along c). The plasmon is given for light polarised across c, where the crystal conducts best. That polarisation's ε₁ first rises through zero at 1.44 eV, but with an ε₂ of 9.8 that is too damped to count as a plasmon. The lowest zero that is sharp, or has little loss, is the plasmon at 16.67 eV.", "Up to 8 eV, the mean ε₂ of the transitions between bands has a local peak of 9.6 at 4.6 eV. For light polarised across c, the ε₂ of the transitions between bands is already over 1 at 0.3 eV, the lowest energy that is looked at, so no onset is given. A clear window, in which it stays under 1 just above the plasmon, is looked for only where the plasmon lies under 5 eV.", "At 633 nm, by axis, ε is 4.8 + 14i across c and −4.0 + 23i along c. Depending on the polarisation, it reflects 43% across c and 59% along c, a contrast of 16 points.", "Between 0.5 and 5 eV, a small sphere of it in water absorbs with its most prominent peak at 3.48 eV, where its cross-section for each volume is 38 μm² per μm³ and ε is −0.50 + 5.7i for the polarisation that absorbs most. By 5 eV that cross-section has risen further, to 52. The sphere's plasmon needs ε₁ near −3.5 and a small ε₂.", "From 1.49 eV to 3.53 eV, ε₁ is negative for one polarisation and positive for another, and that is the widest of several such stretches. But to count as hyperbolic it has to be larger in size than ε₂ in both, and no such range is 0.05 eV wide. Within that stretch it comes nearest at 2.92 eV, where ε is 3.4 + 11i across c and −4.4 + 9.1i along c."]}, "run_times": {"this_property": ["r²SCAN single point with independent-particle optics (10 atoms, 324 k-points, 162-point k-mesh for the optics, 149 bands, k·p interpolation between the k-points): 60 s on 4 vCPUs (AMD EPYC)."]}}